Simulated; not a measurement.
{"formula": "Zn2HfF8", "space_group": "C2/m", "property": "effective masses", "method": {"name": "r²SCAN without spin–orbit coupling or phonons, as the bare bands' conductivity masses, averaged over each edge's carriers at 300 K", "program": "The DFT code and BoltzTraP2 26.3.1", "known_error": "We have no test on bands as narrow as its holes', whose masses depend strongly on the functional, and whose real carriers often hop as small polarons, while in our tests the electrons' masses of 12 semiconductors were 8% off HSE06's."}, "notes": ["A carrier's mass is the harmonic mean over directions.", "The distance to the next band is the least at one k-point, among the states within 0.1 eV of the edge.", "Values are capped at 50 mₑ. A heavier mass is only rough, and the interpolation's noise can make it far too light.", "Coordinates of k are in the reciprocal axes of the conventional cell.", "The remaining notes are on the crystal's structure and ground state.", "The gap of a halide in r²SCAN is typically 25 to 35% too narrow, by our tests."], "structure": {"cell": {"a": 9.334, "b": 6.955, "c": 4.278, "beta": 93.53}, "sites": [["Zn", "4i", 0.3811, 0, 0.7242], ["Hf", "2a", 0, 0, 0], ["F", "4i", 0.1724, 0, 0.7438], ["F", "4i", 0.4036, 0, 0.2423], ["F", "8j", 0.1007, 0.2097, 0.248]], "relaxed_in": "r²SCAN", "starting_structure": "a calculated one from the Alexandria database"}, "values": {"electron_mass_mₑ": 0.6, "electron_masses_by_direction_mₑ": {"along [10−1]": 0.58, "along b": 0.6, "at 24° from the normal to the ab plane": 0.61}, "electron_density_of_states_mass_mₑ": 0.59, "effective_density_of_conduction_states_at_300_K_per_cm3": 1.1e+19, "conduction_bottom_at": "Γ", "distance_to_the_next_conduction_band_eV": 1.29, "hole_mass_mₑ": 3.9, "hole_masses_by_direction_mₑ": {"at 6° from the normal to the ab plane": 1.8, "at 6° from a": 4.8, "along b": "over 50"}, "hole_density_of_states_mass_mₑ": 14, "effective_density_of_valence_states_at_300_K_per_cm3": 1.3e+21, "valence_top_at": "near k = (0.61, 0, 0.43)", "distance_to_the_next_valence_band_eV": 0.0}, "ground_state": {"method": "r²SCAN", "program": "dft", "energy_above_hull_meV_per_atom": 68, "magnetic_order": "none"}, "notes_on_the_results": {"notes": ["Holes, whose edge lies at a point near k = (0.61, 0, 0.43): 1.78 mₑ at 6° from the normal to the ab plane, 4.79 at 6° from a and 950 along b, with a harmonic mean of 3.89. Their density-of-states mass, with all bands and valleys, is 13.5 mₑ. At the edge's own wavevector, the next band lies 0.25 eV lower. Among the states within 0.1 eV of the edge, that vertical distance falls to zero."]}, "run_times": {"this_property": ["r²SCAN single point with band energies, 2 runs (11 atoms, 64 k-points): 9 s (bands at 1 k-point) and 16 s (bands at 109 k-points) on 4 vCPUs (AMD EPYC).", "r²SCAN single point with band energies, 4 runs (11 atoms, 64 k-points): from 9 s (bands at 266 k-points) to 12 s (bands at 320 k-points) on 16 vCPUs (AMD EPYC), summing to 40 s.", "BoltzTraP2, band interpolation and Boltzmann transport (11 atoms, 5 bands, 623 irreducible k-points): 8 s on 4 vCPUs (AMD EPYC).", "Together these used 13 vCPU-minutes."]}}